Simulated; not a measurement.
{"formula": "EuAl", "space_group": "Pmmn", "property": "electric field gradients and quadrupole couplings", "method": {"name": "r²SCAN", "program": "dft", "known_error": "In our tests on 74 crystals, none a known magnet or with a U, 83 quadrupole couplings lay typically 10% from the measured ones, but small ones can be far off, and in four salts with nearly degenerate d orbitals Fe's Mössbauer splittings were mostly 1.6 to 3 times too large."}, "notes": ["The gradients are for atoms at rest. Vzz is the tensor's principal value of largest size. A coupling is the size of eQVzz/h, for the isotope's tabulated quadrupole moment Q (Stone, IAEA, INDC(NDS)-0833, 2021). A site's number counts its element's sites in the structure's order.", "Spin–orbit coupling is left out, which can move the gradients at and beside Eu. In our tests it moved some heavy elements' by next to nothing, and Bi's in Bi₂Se₃ by over half.", "We haven't compared a gradient at Eu with measurement, so the known error doesn't cover it.", "The gradients are those of the magnetic state, whose order, uneven filling of the orbitals or slight distortion can give a site a gradient or an asymmetry that the structure's symmetry forbids. Where it makes a site's atoms differ, the largest is given. An NQR line leaves out the hyperfine field of that order, which would split it.", "The remaining notes are on the crystal's structure and ground state.", "r²SCAN puts Eu's filled 4f levels too high, which narrows the gap of a compound of divalent Eu or closes it, and its volume can be 5% too small.", "r²SCAN can choose the wrong magnetic order in a metal."], "caution": "Some of these results are doubtful; see the notes after them.", "values": {"sites": {"Eu1": {"Vzz_1e21_V_per_m2": -6.4, "asymmetry": 0.47, "isotope": "151Eu", "quadrupole_coupling_size_MHz": 140, "highest_NQR_line_MHz": 40.3}, "Eu2": {"Vzz_1e21_V_per_m2": -5.97, "asymmetry": 0.89, "isotope": "151Eu", "quadrupole_coupling_size_MHz": 130, "highest_NQR_line_MHz": 35.1}, "Eu3": {"Vzz_1e21_V_per_m2": 5.42, "asymmetry": 0.87, "isotope": "151Eu", "quadrupole_coupling_size_MHz": 118, "highest_NQR_line_MHz": 32.0}, "Al1": {"Vzz_1e21_V_per_m2": -0.51, "asymmetry": 0.14, "Vzz_axis": "along b", "isotope": "27Al", "quadrupole_coupling_size_MHz": 1.79, "highest_NQR_line_MHz": 0.535}, "Al2": {"Vzz_1e21_V_per_m2": 0.44, "asymmetry": 0.53, "Vzz_axis": "at 69° to its shortest bond (to Al)", "isotope": "27Al", "quadrupole_coupling_size_MHz": 1.54, "highest_NQR_line_MHz": 0.442}, "Al3": {"Vzz_1e21_V_per_m2": 0.75, "asymmetry": 0.19, "Vzz_axis": "along a (towards a neighbouring Al)", "isotope": "27Al", "quadrupole_coupling_size_MHz": 2.66, "highest_NQR_line_MHz": 0.792}}}, "structure": {"origin_choice": 2, "cell": {"a": 5.748, "b": 9.429, "c": 9.945}, "sites": [["Eu", "2a", 0.25, 0.25, 0.0089], ["Eu", "4e", 0.25, 0.0703, 0.4144], ["Eu", "4e", 0.25, 0.5513, 0.8086], ["Al", "2b", 0.25, 0.75, 0.5417], ["Al", "4e", 0.25, 0.6069, 0.1275], ["Al", "4f", 0.008, 0.25, 0.6857]], "relaxed_in": "r²SCAN", "starting_structure": "a calculated one from the Materials Project"}, "ground_state": {"method": "r²SCAN", "program": "dft", "energy_above_hull_meV_per_atom": 0, "magnetic_order": "ferromagnetic"}, "notes_on_the_results": {"notes": ["By Löwdin's projections, Al1's p orbital along the axis of Vzz holds 0.81 electrons, and the two across it 0.76 each on average; Al2's p orbital along the axis of Vzz holds 0.74 electrons, and the two across it 0.74 each on average; Al3's p orbital along the axis of Vzz holds 0.69 electrons, and the two across it 0.76 each on average. These counts move charge from anions to cations, so they compare only between sites with like neighbours, and to about 0.03 electron. In our tests an imbalance of under 0.2 electron followed the gradient poorly.", "At Eu1, Eu2 and Eu3, a coarser mesh of k-points may change the gradient by up to a quarter, or by 0.04 × 10²¹ V/m² where it is small.", "Where the asymmetry is near 1, Vzz's sign and axis say little.", "The remaining notes are on the crystal's structure and ground state.", "Learned potentials relaxed some other structures of this formula and put them higher, and DFT didn't calculate them, so one may still be lower."]}, "run_times": {"this_property": ["r²SCAN single point with electric field gradients, 2 runs (20 atoms, spin-polarised): 2.0 min (168 k-points) and 2.8 min (360 k-points) on 16 vCPUs (AMD EPYC).", "r²SCAN single point (20 atoms, 168 k-points, spin-polarised): 1.8 min on 16 vCPUs (AMD EPYC).", "Together these used 1.8 vCPU-hours."]}}